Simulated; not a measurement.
{"formula": "Ti2GeSi", "space_group": "P2_1/m", "property": "lattice thermal conductivity", "of": {"temperature_K": 600}, "method": {"name": "the phonons' Boltzmann equation with three-phonon, four-phonon and isotope scattering but none by electrons, and wave-like tunnelling between branches, on forces from r²SCAN", "program": "The DFT code, phono3py 4.13 and FourPhonon 1.3, with our own scripts for the force constants", "known_error": "In our test on six metals, against the lattice's part in published calculations that have the electrons' scattering, three came within 15% and three were about 2 to 4 times too high, and four carbides and nitrides that we checked for their high values were 4 to 9 times too high."}, "notes": ["The conductivity is the ordered model's. Scattering by disorder is left out, so the disordered alloy's may be several times lower, above all where it mixes unlike masses.", "The conductivity is a mean over directions, for the perfect lattice as it is at 0 K, whether or not that survives to this temperature.", "The force constants were fitted to the forces in 178 randomly displaced supercells, without the long-range forces of Born charges, which need a gap.", "In r²SCAN the crystal has no gap, or one of under 0.1 eV. Heat that electrons carry, which is most of a good metal's, is left out, and so is their scattering of phonons. In our test, InAs, InSb and black phosphorus, whose calculated gaps are under 0.1 eV, came within 13% of their measured conductivities. Cu, TiC and θ-TaN came within 15% of the lattice's part in published calculations that have that scattering, but W was 4 times as high. Al was about 2 to 3.5 times as high as published even without it. TiN, HfN, TaC and NbC, which were checked for their high values, were 4 to 9 times as high as published lattice parts.", "The strongest bonds set the cubic forces' share, which says little of a loosely held atom.", "The carriers' medians are weighted by the heat that each mode carries, and that of the free path needn't be the product of the other two. These medians follow whichever modes still carry the heat, so more scattering can raise them.", "Branches are counted from the lowest at each wavevector.", "The phonons' mesh has 1,485 wavevectors, and a listed mode's share of the heat is that of all its equivalent wavevectors together. The modes nearest Γ also stand for the longer waves that the mesh misses, so their shares, and those of the lowest frequencies, depend on the mesh.", "Tunnelling between branches is in the conductivity, and is left out of the shares of the heat and of the medians. Tunnelling isn't calculated again for any figure in grains, with one isotope or without four-phonon scattering.", "The grains' walls are taken to scatter every phonon.", "The heat capacity and the diffusivity too are the vibrations' alone.", "The supercells' electrons are smeared by 0.2 eV, which weakens any anomaly that comes from the Fermi surface.", "Wavevectors q are in the reciprocal axes of the conventional cell."], "values": {"conductivity_W_per_m_K": 8.5, "conductivity_by_axis_W_per_m_K": {"a": 7.7, "b": 9.9, "c": 7.8}, "principal_conductivities_W_per_m_K": [7.5, 8.1, 9.9], "isotopically_pure_conductivity_W_per_m_K": 8.8, "conductivity_in_100_nm_grains_W_per_m_K": 6.4, "lattice_thermal_diffusivity_mm2_per_s": 3.3, "isochoric_heat_capacity_MJ_per_m3_K": 2.61, "heat_carriers": {"median_free_path_nm": 17, "median_speed_km_per_s": 3.3, "median_lifetime_ps": 5.0, "percent_of_heat_capacity_that_carries_half_the_heat": 2.2}, "frequency_below_which_heat_is_carried_cm-1": {"50%": 102, "90%": 226}, "percent_of_heat_by_frequency_cm-1": {"0 to 25": 4, "25 to 50": 14, "50 to 75": 17, "75 to 100": 14, "100 to 125": 12, "125 to 150": 5, "150 to 175": 6, "175 to 200": 10, "200 to 225": 8, "225 to 250": 6, "over 250": 5}, "percent_of_heat_by_branch": {"1": 24, "2": 17, "3": 23, "4": 2, "5": 3, "6": 4, "7 to 24": 27}, "modes_that_carry_the_most_heat": [{"branch": 3, "at": "q = (0, 0, 1/9)", "equivalent_wavevectors": 2, "frequency_cm-1": 36, "speed_km_per_s": 6.3, "lifetime_ps": 57, "percent_of_heat": 2.1}, {"branch": 3, "at": "q = (1/11, 1/15, 0)", "equivalent_wavevectors": 4, "frequency_cm-1": 58, "speed_km_per_s": 6.6, "lifetime_ps": 25, "percent_of_heat": 2.0}, {"branch": 3, "at": "q = (1/11, 0, 0)", "equivalent_wavevectors": 2, "frequency_cm-1": 44, "speed_km_per_s": 7.2, "lifetime_ps": 27, "percent_of_heat": 1.5}, {"branch": 3, "at": "q = (0, 1/15, 0)", "equivalent_wavevectors": 2, "frequency_cm-1": 41, "speed_km_per_s": 6.8, "lifetime_ps": 29, "percent_of_heat": 1.4}, {"branch": 1, "at": "q = (0, 1/15, 1/9)", "equivalent_wavevectors": 4, "frequency_cm-1": 29, "speed_km_per_s": 3.5, "lifetime_ps": 63, "percent_of_heat": 1.4}, {"branch": 1, "at": "q = (0, 0, 1/9)", "equivalent_wavevectors": 2, "frequency_cm-1": 22, "speed_km_per_s": 3.9, "lifetime_ps": 84, "percent_of_heat": 1.2}, {"branch": 3, "at": "q = (1/11, 0, 1/9)", "equivalent_wavevectors": 2, "frequency_cm-1": 57, "speed_km_per_s": 6.8, "lifetime_ps": 24, "percent_of_heat": 1.0}, {"branch": 2, "at": "q = (1/11, 0, 0)", "equivalent_wavevectors": 2, "frequency_cm-1": 24, "speed_km_per_s": 3.9, "lifetime_ps": 60, "percent_of_heat": 1.0}], "heat_capacity_weighted_anharmonic_linewidth_percent_of_frequency": 1.1, "cubic_forces_at_classical_thermal_displacements_percent_of_harmonic": 19, "four_phonon_percent_of_heat_carrying_phonons_scattering": 8, "tunnelling_percent_of_conductivity": 3}, "structure": {"cell": {"a": 5.04, "b": 3.675, "c": 6.623, "beta": 90.23}, "sites": [["Ti", "2e", 0.126, 0.25, 0.1672], ["Ti", "2e", 0.3637, 0.25, 0.6872], ["Ge", "2e", 0.8379, 0.25, 0.5505], ["Si", "2e", 0.6421, 0.25, 0.043]], "relaxed_in": "r²SCAN", "starting_structure": "an ordered model of a disordered alloy, made by putting other elements into a structure from the Materials Project or the Crystallography Open Database and relaxing it with the learned potential PET-OMat"}, "ground_state": {"method": "r²SCAN", "program": "dft", "energy_above_hull_meV_per_atom": 15, "magnetic_order": "none"}, "notes_on_the_results": {"notes": ["The direction of the lowest principal value lies 38° from a.", "The conductivity would be 9% higher without four-phonon scattering, and 2% lower in the relaxation-time approximation.", "Our own correction for the longest sound waves, which phono3py's mesh samples poorly, gives 8% of the conductivity.", "A separate calculation of its harmonic spectrum, by frozen waves, found no imaginary mode at its own wavevectors."]}, "run_times": {"this_property": ["Drawing of randomly displaced supercells: 2 s on 4 vCPUs (AMD EPYC).", "r²SCAN single point, 182 runs: from 9 s (24 atoms, 48 k-points) to 60 s (40 atoms, 80 k-points) on 16 vCPUs, summing to 60 min.", "phono3py and FourPhonon, phonon Boltzmann transport with three-phonon scattering and randomly sampled four-phonon processes, after a fit of force constants to given forces (8 atoms, 1,485 three-phonon q-points): 7.4 min on 16 vCPUs (AMD EPYC).", "Together these used 18 vCPU-hours."]}}